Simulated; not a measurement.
{"formula": "Mn(PO4)F", "space_group": "P2_1/c", "property": "refractive index and optical absorption", "method": {"name": "r²SCAN+U by independent particles, moved to HSE06's gap, without excitons, local fields, phonons or spin–orbit coupling", "program": "dft", "known_error": "We have no test on magnets, and in our tests on 54 other crystals with direct gaps over 1.2 eV, it missed the refractive index measured below the gap by 3% on average."}, "notes": ["In a magnet one shift for all transitions is crude, and those within an ion's own shell, which colour many such crystals, are missing.", "The onsets share the error of HSE06's gap. In our tests on 44 magnetic insulators of 3d metals, HSE06 missed the measured gap, mostly an edge of absorption, by 0.7 eV on average, and was usually too wide.", "The remaining notes are on the crystal's structure and ground state.", "In our tests on oxides, the gap in r²SCAN with a U missed measured ones by 0.5 eV on average, and was about as often too wide as too narrow.", "r²SCAN+U can choose the wrong magnetic order, or give one to a crystal that really has none."], "values": {"refractive_index_at_long_wavelengths": 2.07, "electronic_permittivity": 4.28, "refractive_index_at_589_nm": 2.23, "refractive_index_at_589_nm_by_polarisation": {"along c": 2.17, "along b": 2.22, "perpendicular to the bc plane": 2.3}, "birefringence_at_long_wavelengths": 0.094, "birefringence_at_589_nm": 0.133, "abbe_number": null, "onset_of_direct_absorption_at_1_per_μm_eV": 2.54, "onset_above_band_gap_eV": 0.17, "onset_of_direct_absorption_at_10_per_μm_eV": 3.14, "direct_absorption_at_589_nm_per_μm": 0, "efficiency_of_an_ideal_solar_cell_0.5_μm_thick_by_direct_absorption_percent": 11.0}, "structure": {"cell": {"a": 12.415, "b": 4.828, "c": 12.282, "beta": 119.23}, "sites": [["Mn", "4e", 0.0687, 0.2424, 0.1898], ["Mn", "4e", 0.4346, 0.7213, 0.1219], ["P", "4e", 0.1581, 0.7427, 0.0885], ["P", "4e", 0.3432, 0.2155, 0.9311], ["O", "4e", 0.0814, 0.6676, 0.4525], ["O", "4e", 0.1313, 0.5887, 0.6787], ["O", "4e", 0.1319, 0.0652, 0.6028], ["O", "4e", 0.2057, 0.3151, 0.342], ["O", "4e", 0.2937, 0.6992, 0.6317], ["O", "4e", 0.387, 0.5833, 0.478], ["O", "4e", 0.3629, 0.1026, 0.5419], ["O", "4e", 0.4104, 0.1627, 0.3656], ["F", "4e", -0.0067, 0.5589, 0.2127], ["F", "4e", 0.5065, 0.0393, 0.2208]], "relaxed_in": "r²SCAN+U (U = 1.7 eV on Mn)", "starting_structure": "a calculated one from the Materials Project"}, "ground_state": {"method": "r²SCAN+U", "program": "dft", "energy_above_hull_meV_per_atom": 31, "magnetic_order": "ferromagnetic"}, "notes_on_the_results": {"notes": ["Every transition is moved up by 1.13 eV, which makes the least direct gap 2.38 eV, as in HSE06. That is also its band gap.", "The transition across r²SCAN+U's least direct gap, at Γ, is forbidden or nearly so: its Kane energy 2|p|²/m is under 0.01 eV. The first transition at that point whose mean Kane energy is 1 eV or more lies 0.92 eV higher.", "Some polarisation reaches 1 per μm at 2.48 eV, and at 2.61 eV all of them do, a spread of 0.14 eV. The first polarisation lies perpendicular to the bc plane and the last along b, 90° apart.", "Up to 9 eV, the mean ε₂, smoothed by 0.1 eV, has a peak of 5.2 at 4.6 eV.", "The mean index rises by 0.2106 from 656 to 486 nm, for an Abbe number of 5.8, which doesn't count, since the crystal absorbs at or near those wavelengths.", "Sunlight (AM1.5G) offers 7.8 mA/cm² above the band gap of 2.38 eV, of which a film 500 nm thick on a mirror, with no reflection at its front, absorbs 5.8. With only the radiative loss of a perfect absorber with that gap, a film's efficiency would be 11.0%."]}, "run_times": {"this_property": ["HSE06 single point with band energies (56 atoms, 15 k-points, bands at 9 k-points, spin-polarised): 92 s on 32 vCPUs (Intel Xeon).", "r²SCAN+U single point with independent-particle optics (56 atoms, 72 k-points, 403 bands, k·p interpolation between the k-points, spin-polarised): 4.3 min on 16 vCPUs (Intel Xeon).", "r²SCAN+U single point with independent-particle optics (56 atoms, 72 k-points, 1 k-point for the optics, 109 empty bands, spin-polarised): 3.5 min on 16 vCPUs (Intel Xeon).", "Together these used 2.9 vCPU-hours."]}}